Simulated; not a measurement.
{"series": "the O 1s line of O that is bonded to two Hf and one W at an interface, from that of the monoclinic HfO₂(010) there, by the stack", "what_changes": "the stack, and the atom's own place and strain", "about": "These values are gathered from the members' own records, and the series may have further members that aren't given here. A pair of members is compared in the methods that have both. The methods disagree on it if two put it in opposite orders, each by more than any stated margin, and it's otherwise too close to tell if one is within that margin. Signs are counted likewise. A percentage is null where the mean size is within the margin. Agreement between methods doesn't show that they're right.", "quantities": [{"quantity": "its shift, in eV", "methods_and_checks": ["XPS binding energies by ΔSCF in VASP 6.6.1, with plane waves to 420 eV and PAW potentials, in the meta-GGA r²SCAN, the meta-GGA LAK and the GGA PBEsol, each self-consistent. A binding energy is the total energy with one core electron taken from one atom, less the ground state's, with the atoms held. The valence electrons relax about the hole. The hole is spherical and has no spin, and the other core electrons are frozen, so there are no multiplets, spin–orbit splittings, satellites or widths. The structures were relaxed beforehand in our DFT code's r²SCAN. The runs have the one k-point (¼, ¼, 0), 0.2 eV of Gaussian smearing and no spin. The electron goes to the Fermi level, so the cell stays neutral. The hole's periodic images are removed by this study's own model of a Gaussian charge between grounded plates, with the oxide's calculated optical permittivity. The metal's electrons screen the hole, partly on its own atom, whose gain is counted in the bands within about 1 eV of the Fermi level. Holes are made only in the metal and within about 5.5 Å of it, since in so small a cell a further one and its images can pull the oxide's conduction band down to the Fermi level. Each binding energy is calculated as a difference from the same line in a gas, and put on an absolute scale by the measured O 1s at 539.9 eV in H₂O (as given in Huang, J. Chem. Theory Comput., 20, 7990, 2024). A shift uses no measured value. Against measurements, this study's HSE06 values (r²SCAN's at metals) were off on average by 0.32 eV (28.4%) in 55 shifts of atoms at interfaces or defects (with the right sign in 50 of the 51 of 0.3 eV or more), 0.33 eV (12.1%) in 16 shifts between layers (with the right sign in 16 of the 16 of 0.3 eV or more) and 0.42 eV (42% of a typical shift of 1 eV) in 38 lines counted from another element's or from a metal's Fermi level. Our marks are 25% with nine right signs in ten for each of the first two groups, and 0.5 eV for the third. By those, the first misses. Without GeO₂'s values, whose miss led us to change Ge's PAW file, the first group was 0.29 eV (26.6%) off, and the first misses. 49 more measured values have no calculated one. A measured peak's assignment to a bonding is itself often inferred, and some were measured on another shell, as Ga's and Ge's 3d. Of the shifts in the first two groups, O's 12 were 0.50 eV (32.1%) off. As a test of the frozen core, HSE06's shifts between gas molecules were set against all-electron ΔSCF in PySCF: O 1s was, on average over 15 shifts, 0.02 eV (1%) off. Each value is one atom's, in one small model, and atoms of one bonding differ by a few tenths of an eV in a glass. The core is frozen but for the hole."], "members": [{"member": "O236 in a stack of monoclinic HfO₂(010) between W(110) electrodes with 5.6 more O per nm², 1.9 Å into the monoclinic HfO₂(010) from the electrode's outer plane at interface 2", "note": "At a gate the oxide's mean line has the screening of up to three holes, which the metal screens unevenly, so it's uncertain by a few tenths of an eV.", "r²SCAN": -0.65, "LAK": -0.73, "PBEsol": -0.53}, {"member": "O78 in a stack of monoclinic HfO₂(010) between W(110) electrodes with 5.6 more O per nm², 1.9 Å into the monoclinic HfO₂(010) from the electrode's outer plane at interface 1", "note": "At a gate the oxide's mean line has the screening of up to three holes, which the metal screens unevenly, so it's uncertain by a few tenths of an eV.", "r²SCAN": -0.26, "LAK": -0.31, "PBEsol": -0.17}, {"member": "O80 in a stack of monoclinic HfO₂(010) between W(110) electrodes, 2.0 Å into the monoclinic HfO₂(010) from the electrode's outer plane at interface 1", "note": "At a gate the oxide's mean line has the screening of up to three holes, which the metal screens unevenly, so it's uncertain by a few tenths of an eV.", "r²SCAN": -0.44, "LAK": -0.5, "PBEsol": -0.34}], "agreement": {"margin": 0.1, "all methods": {"on_each_member's_sign": {"agree": 3, "disagree": 0}, "on_each_pair's_order": {"agree": 3, "disagree": 0}}, "LAK against r²SCAN": {"on_each_member's_sign": {"agree": 3, "disagree": 0}, "on_each_pair's_order": {"agree": 3, "disagree": 0}, "mean_difference": -0.0633, "mean_absolute_difference_as_percent_of_the_mean_size": 14.1, "mean_absolute_difference_in_changes_between_members_as_percent_of_their_mean_size": 7.7}, "PBEsol against r²SCAN": {"on_each_member's_sign": {"agree": 3, "disagree": 0}, "on_each_pair's_order": {"agree": 3, "disagree": 0}, "mean_difference": 0.103, "mean_absolute_difference_as_percent_of_the_mean_size": 23.0, "mean_absolute_difference_in_changes_between_members_as_percent_of_their_mean_size": 7.7}}}]}